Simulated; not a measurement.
{"formula": "Gd2Bi2O7", "space_group": "Fd-3m", "property": "band gap", "method": {"name": "HSE06, without phonons or spin–orbit coupling", "program": "dft", "known_error": "In our tests HSE06 left no gap in two magnets that are measured to have one of about 1 eV or more."}, "notes": ["The calculation keeps the crystal's symmetry, so it could miss a gap that needs orbitals or charges to order, or atoms to pair.", "The remaining notes are on the crystal's structure and ground state.", "Without a U, r²SCAN can turn an insulating oxide or halide with moments into a metal.", "r²SCAN can choose the wrong magnetic order in a metal."], "caution": "The crystal's structure or ground state is in some doubt; see the notes after the results.", "structure": {"origin_choice": 2, "cell": {"a": 10.904}, "sites": [["Gd", "16c", 0, 0, 0], ["Bi", "16d", 0.5, 0.5, 0.5], ["O", "8a", 0.125, 0.125, 0.125], ["O", "48f", 0.4009, 0.125, 0.125]], "relaxed_in": "r²SCAN", "starting_structure": "a guess, made by putting other elements into another crystal's structure, and relaxing or resizing it with learned potentials"}, "values": {"band_gap_eV": 0.0}, "ground_state": {"method": "r²SCAN", "program": "dft", "energy_above_hull_meV_per_atom": 117, "band_gap_eV": 0.0, "band_gap_with_spin_orbit_eV": 0.0, "magnetic_order": "ferromagnetic", "kind_of_order_is_decided_in_this_method": false}, "notes_on_the_results": {"notes": ["It isn't counted as a half-metal in HSE06: the minority spin has a gap of 2.43 eV, but the Fermi level lies at or beyond its lower edge.", "The remaining notes are on the crystal's structure and ground state.", "The magnetic order is undecided, since the lowest states are too close to rank with confidence."]}, "run_times": {"this_property": ["HSE06 single point with band energies (22 atoms, 4×4×4 k-mesh, bands at 2 k-points, spin-polarised): 4.5 min on 16 vCPUs (AMD EPYC).", "HSE06 single point with band energies (22 atoms, 4×4×4 k-mesh, bands at 2 k-points, spin-polarised): 4.3 min on 32 vCPUs (AMD EPYC).", "PBEsol+U single point, 2 runs (22 atoms, 2×2×2 k-mesh, spin-polarised): 9 to 10 s each on 4 vCPUs (AMD EPYC).", "PBEsol+U search for the lowest filling of the orbitals (22 atoms, 2×2×2 k-mesh, spin-polarised, light settings): 17 s on 4 vCPUs (AMD EPYC).", "Together these used 3.5 vCPU-hours."]}}